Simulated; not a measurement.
{"formula": "PtRhO4", "space_group": "P2/m", "property": "plasma frequency and Fermi velocity", "method": {"name": "r²SCAN", "program": "The DFT code and BoltzTraP2 26.3.1", "known_error": "In our tests on 28 metals, its plasma frequencies missed the measured ones by 13% in the median and were mostly too high, most of all in the magnets Fe and FeSn, at 1.7 and 2.6 times the measured."}, "notes": ["BoltzTraP2 interpolated the bands from 6315 irreducible k-points. The sums over the Fermi surface are at 300 K, without spin–orbit coupling. The plasma frequency is Drude's, unscreened. All electrons are taken to have one mean free path λ, which isn't calculated. Correlations that make electrons heavier are left out.", "These are the figures of the magnetic order that is given, and can change much with that order.", "The remaining notes are on the crystal's structure and ground state.", "Without a U, r²SCAN can turn an insulating oxide or halide with moments into a metal.", "The magnetic orders were compared without spin–orbit coupling, which is strong on Rh, and can change which is lowest.", "r²SCAN can give a metal moments that are too large, or that the real one lacks, and can choose the wrong order."], "caution": "The crystal's structure or ground state is in some doubt; see the notes after the results.", "values": {"plasma_frequency_eV": 1.85, "rms_fermi_velocity_1e5_m_per_s": 1.95, "resistivity_times_mean_free_path_1e-16_ohm_m2": 31.1, "lowest_plasma_frequency_eV": 1.67, "highest_plasma_frequency_eV": 1.99, "resistivity_times_mean_free_path_along_best_axis_1e-16_ohm_m2": 28.6, "resistivity_times_mean_free_path_along_worst_axis_1e-16_ohm_m2": 37.5, "spin_polarisation_of_current_percent": -99}, "structure": {"cell": {"a": 4.426, "b": 3.119, "c": 4.594, "beta": 90.11}, "sites": [["Pt", "1a", 0, 0, 0], ["Rh", "1h", 0.5, 0.5, 0.5], ["O", "2m", 0.2817, 0, 0.3341], ["O", "2n", 0.2238, 0.5, 0.836]], "relaxed_in": "r²SCAN", "starting_structure": "a calculated one from the Open Quantum Materials Database"}, "ground_state": {"method": "r²SCAN", "program": "dft", "energy_above_hull_meV_per_atom": 11, "magnetic_order": "ferromagnetic", "kind_of_order_is_decided_in_this_method": false}, "notes_on_the_results": {"notes": ["The plasma frequency is 1.99 eV at 12° from the normal to the bc plane, 1.89 along b and 1.67 at 12° from c, with a root mean square of 1.85.", "The resistivity times λ is 28.6 × 10⁻¹⁶ Ω m² at 9° from the normal to the bc plane, 28.7 along b and 37.5 at 9° from c, with a harmonic mean of 31.1.", "The mean plasma frequency is 0.13 eV for the majority spin and 1.85 eV for the minority spin, which add in squares. In these sums the two spins have 0.01 and 0.36 states per eV and atom, with root-mean-square velocities of 0.86 and 1.97 × 10⁵ m/s. With one relaxation time, the current's spin polarisation is 99%, in favour of the minority spin.", "The remaining notes are on the crystal's structure and ground state.", "The magnetic order is undecided, since the lowest states are too close to rank with confidence."]}, "run_times": {"this_property": ["r²SCAN single point with band energies, 13 runs (6 atoms, 1,408 k-points, spin-polarised): from 12 s (bands at 320 k-points) to 23 s (bands at 1,053 k-points) on 16 vCPUs (AMD EPYC), summing to 3.9 min.", "BoltzTraP2, band interpolation and Boltzmann transport, 3 runs (6 atoms, 5 bands): from 6 s (322 irreducible k-points) to 30 s (2,256 irreducible k-points) on 4 vCPUs (AMD EPYC), summing to 43 s.", "BoltzTraP2, band interpolation and Boltzmann transport (6 atoms, 5 bands, 6,315 irreducible k-points): 2.5 min on 32 vCPUs (AMD EPYC).", "Together these used 2.5 vCPU-hours."]}}